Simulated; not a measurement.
{"formula": "NbWIr2", "space_group": "Pmmm", "property": "Bader charges", "method": {"name": "r²SCAN, with Bader's analysis of the density", "program": "our DFT code", "known_error": "In our tests on over 100 crystals, our DFT code's and VASP's mean charges of an element differed by 0.01 e in the median, and by about 0.3 e at most, in perchlorates, where our DFT code's match a calculation with all the electrons."}, "notes": ["A Bader charge is not an oxidation state: in a salt it's usually smaller, and in an alloy it also counts how the atoms share the space.", "Our own script averages the atoms' charges, and gives any maximum of the density on a bond between two like atoms of a non-metal or metalloid to those atoms.", "Electrons between the atoms, as in an electride, count as an atom's unless the density has a maximum there.", "The values leave out spin–orbit coupling."], "structure": {"cell": {"a": 2.802, "b": 3.9, "c": 5.617}, "sites": [["Nb", "1a", 0, 0, 0], ["W", "1c", 0, 0, 0.5], ["Ir", "2t", 0.5, 0.5, 0.2563]], "relaxed_in": "r²SCAN", "starting_structure": "a calculated one from the Alexandria database"}, "values": {"mean_charges_e": {"Nb": 1.27, "W": 0.84, "Ir": -1.05}, "mean_basin_volumes_Å3": {"Nb": 12.2, "W": 13.6, "Ir": 17.8}}, "ground_state": {"method": "r²SCAN", "program": "our DFT code", "energy_above_hull_meV_per_atom": 55, "magnetic_order": "none"}, "run_times": {"this_property": ["Our DFT code, r²SCAN single point with Bader charges (4 atoms, 3,264 k-points): 31 s on 4 vCPUs (AMD EPYC)."]}}